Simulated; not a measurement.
{"formula": "WSeS", "space_group": "P-3m1", "property": "infrared spectrum", "method": {"name": "r²SCAN+rVV10, from the harmonic vibrations at Γ and the Born charges, with the response to a field in r²SCAN", "program": "our DFT code", "known_error": "In our tests of r²SCAN on 200 measured infrared and Raman lines of 41 crystals, half of the frequencies were within 1.6% and nine in ten within 7%, soft ones worst, but no intensity was compared with a measurement."}, "notes": ["By symmetry, the optical modes are 3A1g + 3Eg, seen in Raman spectra alone; and 2A2u + 2Eu, seen in infrared spectra alone.", "The lines are at their harmonic, transverse frequencies. Stability away from Γ wasn't calculated. Intensities are areas, averaged over directions and for a mole of the formula as it's written. A relative one has the largest as 100, and is null where symmetry forbids the line. Brackets give the direction of the field that is absorbed. Only the main shares of the kinetic energy are given. A line with no motion named may still stretch bonds.", "The values leave out spin–orbit coupling."], "caution": "The crystal's structure or ground state is in some doubt; see the notes after the results.", "structure": {"cell": {"a": 3.234, "c": 12.83}, "sites": [["W", "2d", "1/3", "2/3", 0.2402], ["Se", "2d", "1/3", "2/3", 0.6274], ["S", "2d", "1/3", "2/3", 0.879]], "relaxed_in": "r²SCAN+rVV10", "starting_structure": "a calculated one from the Materials Project"}, "values": {"infrared_active_lines": 4, "strongest_line_cm-1": 204, "its_intensity_km_per_mol": 11.0, "total_intensity_km_per_mol": 19.5, "highest_polar_longitudinal_frequency_cm-1": 420, "lines": [{"frequency_cm-1": 23, "symmetry": "Eg", "relative_intensity": null, "raman_active": true, "kinetic_energy": "W 63%, Se 27%"}, {"frequency_cm-1": 40, "symmetry": "A1g", "relative_intensity": null, "raman_active": true, "kinetic_energy": "W 63%, Se 26%"}, {"frequency_cm-1": 204, "symmetry": "Eu (⊥ c)", "relative_intensity": 100, "raman_active": false, "kinetic_energy": "Se 71%, W 16%", "motion": "stretches W–Se"}, {"frequency_cm-1": 205, "symmetry": "Eg", "relative_intensity": null, "raman_active": true, "kinetic_energy": "Se 71%, W 16%", "motion": "stretches W–Se"}, {"frequency_cm-1": 283, "symmetry": "A2u (∥ c)", "relative_intensity": 7, "raman_active": false, "kinetic_energy": "Se 73%, W 21%", "motion": "stretches W–Se"}, {"frequency_cm-1": 286, "symmetry": "A1g", "relative_intensity": null, "raman_active": true, "kinetic_energy": "Se 74%, W 21%", "motion": "stretches W–Se"}, {"frequency_cm-1": 331, "symmetry": "Eu (⊥ c)", "relative_intensity": 54, "raman_active": false, "kinetic_energy": "S 76%, W 22%", "motion": "stretches W–S"}, {"frequency_cm-1": 331, "symmetry": "Eg", "relative_intensity": null, "raman_active": true, "kinetic_energy": "S 77%, W 21%", "motion": "stretches W–S"}, {"frequency_cm-1": 420, "symmetry": "A2u (∥ c)", "relative_intensity": 16, "raman_active": false, "kinetic_energy": "S 83%, W 16%", "motion": "stretches W–S"}, {"frequency_cm-1": 425, "symmetry": "A1g", "relative_intensity": null, "raman_active": true, "kinetic_energy": "S 84%, W 16%", "motion": "stretches W–S"}]}, "ground_state": {"method": "r²SCAN+rVV10", "program": "our DFT code", "energy_above_hull_meV_per_atom": 11, "magnetic_order": "none"}, "notes_on_the_results": {"notes": ["The Born charges, as means over directions and each element's atoms, are −0.64 for W, 0.50 for Se and 0.14 for S.", "The remaining notes are on the crystal's structure and ground state.", "Only estimates put some other structures of this formula higher, so one may still be lower. They rest on stored DFT results in VASP's r²SCAN+rVV10, shifted by a fit to the scale of our DFT code's r²SCAN+rVV10. Only the shift depends on structures that a learned potential relaxed.", "At its size, the gap in r²SCAN+rVV10 is typically 20 to 40% too narrow, by our tests, and can be under half the real one."]}, "run_times": {"this_property": ["Our DFT code, r²SCAN+rVV10 finite-difference Γ-point phonons with their ground state (6 atoms, 225 k-points): 17 s on 16 vCPUs (AMD EPYC).", "Our DFT code, r²SCAN DFPT permittivity and Born charges with their ground state (6 atoms, 225 k-points, 225-point k-mesh for the density and further k-points of its own for the field's response): 11 s on 16 vCPUs (AMD EPYC).", "Together these used 7.5 vCPU-minutes."]}}